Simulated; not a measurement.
{"formula": "MnNiRuAl", "space_group": "F-43m", "property": "magnetic ground state among collinear orders", "method": {"name": "r²SCAN", "program": "dft", "known_error": "On metals of V to Ni other than oxides and halides in our tests, it told rightly whether a magnet has a net moment or is an antiferromagnet in 82 of 96, made strong magnets' net moments 14% too large on average, and gave moments to 13 of 22 that have no magnetic order. Its competing phases and elements may have used any of our builds. Put on one zero, their energies agreed within 0.13 meV per atom in nine of ten, but about one magnetic run in fifty ended in another state."}, "notes": ["The moments are spins alone, and a site's is that within a sphere whose radius is about 0.4 of its atom's shortest bond.", "The polarisation is averaged over about 0.1 eV.", "Moments that are too large can reverse the polarisation's sign, as they do in iron.", "In our tests r²SCAN made most magnetic metals' net moments too large, a few by over half. A weak moment can be several times too large, and even a large one may not be real."], "caution": "Some of these results are doubtful; see the notes after them.", "structure": {"cell": {"a": 5.875}, "sites": [["Mn", "4a", 0, 0, 0], ["Ni", "4c", 0.25, 0.25, 0.25], ["Ru", "4d", 0.75, 0.75, 0.75], ["Al", "4b", 0.5, 0.5, 0.5]], "relaxed_in": "r²SCAN", "starting_structure": "a calculated one from the Open Quantum Materials Database"}, "values": {"magnetic_order": "ferromagnetic", "kind_of_order_is_decided_in_this_method": true, "net_moment_μB_per_formula_unit": 4.07, "magnetisation_T": 0.93, "site_moments_μB": {"Mn": 3.42, "Ni": 0.62, "Ru": 0.19, "Al": -0.04}, "spin_polarisation_at_fermi_level_percent": 63, "list_of_orders": [{"order": "parallel spins", "energy_meV_per_magnetic_atom": 0}, {"order": "spins opposed in 1/4 of the Mn–Mn pairs at 4.15 Å and half at 5.88 Å", "energy_meV_per_magnetic_atom": 15.9}, {"order": "spins opposed in half of the Mn–Mn pairs at 4.15 Å and all at 5.88 Å", "energy_meV_per_magnetic_atom": 31}, {"order": "spins opposed in 2/3 of the Mn–Mn pairs at 4.15 Å and 1/3 at 5.88 Å", "energy_meV_per_magnetic_atom": 45}]}, "ground_state": {"method": "r²SCAN", "program": "dft", "energy_above_hull_meV_per_atom": 41}, "notes_on_the_results": {"notes": ["By their coarse meshes of k-points, the list's energies can be several meV off.", "This is the lowest state found from six collinear starts. The list's distances and energies, per Mn or Ni atom, are from rougher runs with fewer k-points, on the structure relaxed from parallel spins. With the two compared states relaxed and with the full k-points, the best other state of short period (spins opposed in half of the pairs at 4.15 Å and all at 5.88 Å) lies 25 meV per Mn or Ni atom higher. An order that turns over less often, as with two layers up and two down, or unevenly, as with one spin in four, lies closer to parallel spins, at +9.8 meV per Mn or Ni atom with the full k-points, but isn't counted as the best other state. The list leaves out further states, from +54 up."]}}